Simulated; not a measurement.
{"subject": "Segregation of N to the coincidence interface of Mo(110) with Ti(0001)", "series": ["Guests at the coincidence interface of Mo(110) with Ti(0001), in which the guest changes", "N at the interfaces of Mo (bcc), in which the other material or the faces that meet changes"], "method": "Plane-wave PAW r²SCAN, at a cutoff of 510 eV, with no spin–orbit coupling, zero-point energy or entropy. The periodic cell has 146 sites and one guest for every 1.05 nm² of the interface, 7.7 Å from its images. Its size is fixed, and its second interface, whose atoms are held, is 13.4 Å away across the Mo. The learned potential PET-MAD proposed forms at the interface from 108 starts, and from more in a second search. r²SCAN relaxed 7 of those forms, mostly the likeliest to be lowest. The perfect crystal, in a cell of 128 sites, was searched likewise. The starts had the guest both on sites and in holes, and an atom that it replaces goes to the perfect crystal. A guest beside a vacancy wasn't tried, and a large one may lie lower there. Nor was it tried on the sites of the Ti or inside that, where it may lie lower. Relaxations ran to 0.015 eV/Å, looser than the program's default, on 3 k-points with a Gaussian smearing of 0.25 eV. Each energy is a single point on 24 k-points, at a smearing of 0.15 eV, with a search for lower electronic states, extrapolated to no smearing. In those the program solves a few k-points and interpolates to the rest, which isn't its default, and the search's trials take a coarser mesh. The other cells' meshes are about as dense. The other methods are such single points on r²SCAN's lowest structures, scaled to their own volume of Mo: PBEsol (480 eV, lengths × 0.9932) and RPBE (480 eV, lengths × 1.008). Neighbours are an element's atoms up to 1.25 times as far as its nearest. A Bader charge is left out where the program warned that the basins are ill-defined. A segregation energy is a form's energy less that of the guest's lowest form in the perfect crystal, so a negative one means that the interface binds it. Whether the guest would dissolve or precipitate isn't tested.", "known_errors": "In our tests on 6 cases at interfaces, twice the area moved the lowest segregation energy by 0.04 eV on average (8% of the mean size, and at most 0.11 eV), and the change in the work of separation by 0.07 eV on average (8% of the mean size, and at most 0.18 eV). Harder searches on other potentials found a form over 0.05 eV lower, in the bulk or at the interface, in none of 20 random cases, and on the faces in 4 of 20. None of those tests had a compound wire or SiO2. ", "lab_check": "Too few measurements could be compared to pass or fail our segregation energies at interfaces. Against the only one, a loosely measured enthalpy at Al's interface with Al₂O₃, r²SCAN bound the guest too weakly, by 57% of the measured size.", "clean_interface": {"method": "r²SCAN", "surface_cells_of_wire_and_partner": [15, 14], "angle_between_their_shortest_lattice_vectors_deg": 0.4, "wire_strain_percent": 0, "partner_principal_strains_percent": [1.4, -0.6], "wire_thickness_A": 13.4, "partner_thickness_A": 9.2, "wire_atoms_in_a_full_layer": 15, "wire_atoms_added_at_the_interface": 0, "wires_outer_layers": [{"atoms": 15, "spacing_from_the_partners_first_layer_A": 2.27}], "pairs_across_the_interface": {"Mo-Ti": {"shortest_A": 2.65, "within_3.77_A": {"pairs_per_nm2": 53.2, "mean_A": 3.0}}}, "work_of_separation_J_m2": 4.78, "work_of_parting_one_layer_within_the_wire_J_m2": 5.77, "partner": "Every layer of it has distorted, by 0.18 to 0.34 Å.", "found_by": "learned potentials' searches over translations and the number of the wire's atoms, with the lowest forms relaxed in r²SCAN. The orientation and termination were chosen, and the interface was kept sharp."}, "in_the_perfect_crystal": [{"form": "interstitial", "r²SCAN": {"nearest_site_of_the_clean_cell_A": 1.58, "guest_to_neighbours_A": {"Mo": [1.93, 1.93, 2.19, 2.19, 2.19, 2.19]}, "guest_Voronoi_volume_A3": 9.2, "largest_move_of_the_host_A": 0.35, "guest_Bader_charge_e": -1.54}}, {"form": "in place of Mo", "r²SCAN": {"site_without_the_guest": {"neighbours": "14 Mo at a mean 2.91 Å", "Voronoi_volume_A3": 15.6}, "guest_off_that_site_A": 1.37, "guest_to_neighbours_A": {"Mo": [2.03, 2.12, 2.12, 2.12, 2.12]}, "guest_Voronoi_volume_A3": 12.8, "largest_move_of_the_host_A": 0.25, "guest_Bader_charge_e": -1.41, "above_the_lowest_eV": 1.05}}], "at_the_interface": [{"form": "interstitial, 1.1 Å from the plane, towards the Ti", "such_places_per_nm2": 0.95, "r²SCAN": {"nearest_site_of_the_clean_cell_A": 1.5, "guest_to_neighbours_A": {"Ti": [1.99, 2.0, 2.09, 2.1, 2.11], "Mo": [2.17]}, "guest_Voronoi_volume_A3": 9.0, "largest_move_of_the_host_A": 0.85, "segregation_energy_eV": -3.94}}, {"form": "interstitial, 1.1 Å from the plane, towards the Ti", "such_places_per_nm2": 0.95, "r²SCAN": {"nearest_site_of_the_clean_cell_A": 1.63, "guest_to_neighbours_A": {"Ti": [1.99, 1.99, 2.09, 2.11, 2.12], "Mo": [2.17]}, "guest_Voronoi_volume_A3": 9.0, "largest_move_of_the_host_A": 0.55, "segregation_energy_eV": -3.91}}, {"form": "interstitial, 0.1 Å from the plane, towards the Ti", "such_places_per_nm2": 0.95, "r²SCAN": {"nearest_site_of_the_clean_cell_A": 1.84, "guest_to_neighbours_A": {"Ti": [2.02, 2.02, 2.11], "Mo": [2.1, 2.11, 2.18]}, "guest_Voronoi_volume_A3": 9.2, "largest_move_of_the_host_A": 0.19, "segregation_energy_eV": -3.38}}, {"form": "interstitial, on the plane", "such_places_per_nm2": 0.95, "r²SCAN": {"nearest_site_of_the_clean_cell_A": 1.87, "guest_to_neighbours_A": {"Ti": [2.0, 2.01, 2.1], "Mo": [2.08, 2.1, 2.18]}, "guest_Voronoi_volume_A3": 9.0, "largest_move_of_the_host_A": 0.15, "segregation_energy_eV": -3.3}}, {"form": "interstitial, on the plane", "such_places_per_nm2": 0.95, "r²SCAN": {"nearest_site_of_the_clean_cell_A": 1.81, "guest_to_neighbours_A": {"Ti": [1.99, 2.02, 2.1], "Mo": [2.07, 2.11, 2.17]}, "guest_Voronoi_volume_A3": 9.0, "largest_move_of_the_host_A": 0.22, "segregation_energy_eV": -3.3}}, {"form": "interstitial, on the plane", "such_places_per_nm2": 0.95, "r²SCAN": {"nearest_site_of_the_clean_cell_A": 1.7, "guest_to_neighbours_A": {"Ti": [1.99, 2.04, 2.1], "Mo": [2.09, 2.1, 2.19]}, "guest_Voronoi_volume_A3": 9.1, "largest_move_of_the_host_A": 0.36, "segregation_energy_eV": -3.23}}], "lowest_form": {"segregation_energy_eV": {"r²SCAN": -3.94, "PBEsol": -3.79, "RPBE": -3.48}, "agreement": "The methods agree on the sign. In r²SCAN, PBEsol and RPBE the interface binds the guest. They span 0.46 eV, or 12% of the largest."}, "cohesion": {"method": "The cell is parted between its two materials by 13 Å of vacuum, with a dipole correction, and relaxed. The change in the work of separation is the guest's energy on the faces less that in its lowest form at the interface (Rice and Wang's measure), so a positive one strengthens it and a negative one embrittles it. This is ideal brittle parting, with no plasticity, and it matters only as far as the guest gathers there. r²SCAN relaxed 5 of the potential's forms on the faces. The two materials stay joined at the cell's second interface.", "lab_check": "This sort missed its lab check, of the sign of a guest's effect on adhesion. With the guest in the lowest form that counted on either face, r²SCAN (in some cases r²SCAN+rVV10) had the right sign in 12 of 13 cases where it lowers a measured adhesion, and in 6 of 11 where it raises one (3 of 11 before we found values on oxides' faces unsound, and stopped counting them). With the guest kept on the wire's face those were 9 of 13 and 9 of 11. Most of the measurements are loose, and a bare face can be far more reactive than a real one.", "doubts": ["Some of these results are doubtful; see the notes after them."], "with_the_guest_on_the_face_of_the_wire": {"form": "added, 1.1 Å beyond the outermost plane of the face of Mo", "r²SCAN": {"guest_to_neighbours_A": {"Mo": [1.95, 1.96, 2.07]}, "largest_move_of_the_host_A": 0.12, "guest_Bader_charge_e": -1.28, "change_in_work_function_eV": 0.09, "segregation_energy_eV": -2.5}, "change_in_work_of_separation_eV_per_guest": {"r²SCAN": 1.44, "PBEsol": 1.44, "RPBE": 1.02}, "at_this_coverage": {"r²SCAN": {"J_m2": 0.22, "percent_of_the_clean_work": 4.6}}, "agreement": "The methods agree on the sign. In r²SCAN, PBEsol and RPBE it raises the work of this parting, which isn't the easiest. They span 0.42 eV, or 29% of the largest."}, "with_the_guest_on_the_face_of_the_other_material": {"form": "added, 0.3 Å beyond the outermost plane of the face of Ti", "r²SCAN": {"guest_to_neighbours_A": {"Ti": [1.88, 1.88, 1.89]}, "largest_move_of_the_host_A": 0.21, "change_in_work_function_eV": -0.04, "segregation_energy_eV": -3.62}, "change_in_work_of_separation_eV_per_guest": {"r²SCAN": 0.32, "PBEsol": 0.2, "RPBE": 0.0}, "at_this_coverage": {"r²SCAN": {"J_m2": 0.05, "percent_of_the_clean_work": 1.0}}, "agreement": "In r²SCAN and PBEsol it raises the work of separation of the interface. In RPBE the value is within 0.05 eV of zero. They span 0.32 eV, or 100% of the largest."}, "notes_on_the_results": {"doubts": ["In r²SCAN and RPBE, on the faces, the cell without the guest is magnetic, which may be an artefact."]}}, "structure": {"about": "The lowest form at the interface, relaxed in r²SCAN, in Å, from the guest outwards. The interface is normal to z.", "cell": [[0.0, 7.718, 0.0], [-13.643, 0.0, 0.0], [-0.46, 0.285, 22.588]], "atoms": "N 0.00 0.00 0.00; Ti -1.80 0.84 -0.04; Ti 1.86 -0.73 -0.07; Ti -0.66 -1.98 -0.01; Ti -0.06 -0.22 2.09; Ti 0.68 2.00 0.05; Mo 0.03 0.05 -2.17; Ti -1.08 2.45 2.30; Mo 0.96 -2.52 -2.28; Mo -2.73 -0.03 -2.29; Mo -0.89 2.64 -2.25; Mo 2.79 0.17 -2.27; Ti 1.88 1.79 2.53; Ti -3.53 -1.46 0.02; Ti -3.04 0.11 2.37; Mo -1.80 -2.57 -2.31; Ti 3.55 1.63 0.04; Ti 0.82 -3.11 2.32; Mo 1.86 2.69 -2.30; Ti 2.95 -1.25 2.41; Ti -2.06 -2.54 2.37; Ti 2.56 -3.44 -0.04; Ti -2.51 3.60 0.01; Ti -4.51 1.22 0.01; Ti 4.55 -1.05 0.02; Mo -0.87 -1.24 -4.48; Mo 0.94 1.36 -4.48; Ti 1.46 -0.13 4.63; Ti -1.41 0.68 4.63; Mo 3.67 -2.42 -2.24; Mo -3.60 2.57 -2.24; Mo 1.84 -1.20 -4.46; Mo -1.76 1.33 -4.46; Ti -0.50 -2.06 4.66; Ti -3.96 2.80 2.31; Ti 4.86 0.87 2.33; Ti 0.38 2.85 4.67; Mo -4.51 -2.57 -2.24; Mo 4.57 2.71 -2.24; Ti 3.91 3.66 2.33; Mo -3.60 -1.24 -4.47; Mo -5.43 0.04 -2.24; Mo 0.04 -3.80 -4.50; Ti -4.93 -2.23 2.34; Mo 5.50 0.12 -2.24; Mo 3.68 1.37 -4.46; Ti -3.44 -1.56 4.67; Ti 2.51 -3.01 4.64; Ti 3.59 1.99 4.68; Ti -2.46 3.41 4.66; Ti -5.90 0.46 2.36; Ti -6.32 -1.21 0.01; Mo -2.69 -3.82 -4.48; Mo -4.51 1.34 -4.45; Mo 2.77 -3.78 -4.47; Mo 4.59 -1.21 -4.45; Ti -4.39 1.18 4.65; Ti 6.37 1.43 0.02; Ti 4.50 -0.74 4.66; Ti 5.42 -3.68 0.01; Ti 5.85 -1.85 2.36; Ti -5.39 -3.84 0.01; Mo 0.04 0.06 -6.68; Ti -0.17 -0.18 7.00; Mo 0.96 -2.52 -6.69; Mo -2.69 0.06 -6.69; Mo -6.33 2.64 -2.23; Mo 6.40 -2.48 -2.23; Mo 2.78 0.06 -6.68; Mo -0.87 2.63 -6.69; Ti 1.83 1.77 6.88; Mo -1.79 -2.51 -6.70; Mo 1.87 2.63 -6.69; Ti -1.14 2.55 7.00; Ti 2.87 -1.16 6.89; Ti -3.04 0.19 6.98; Ti 0.81 -3.01 6.97; Ti -2.09 -2.48 6.99; Mo -6.33 -1.23 -4.44; Ti -6.85 3.15 2.36; Mo 6.41 1.36 -4.44; Ti -6.31 -1.17 4.67; Ti 5.42 -3.45 4.65; Mo -5.42 -3.81 -4.44; Mo 5.50 -3.78 -4.44; Mo 3.69 -2.50 -6.68; Mo -3.60 2.62 -6.69; Ti 6.37 1.53 4.66; Ti -5.34 3.86 4.65; Mo -4.51 -2.52 -6.69; Mo 4.60 2.64 -6.68; Ti -4.00 2.85 6.98; Ti 4.87 0.82 6.98; Mo -5.41 0.06 -6.69; Mo 5.51 0.07 -6.68; Ti 3.89 3.63 6.96; Ti -4.95 -2.22 6.98; Mo -0.86 -1.24 -8.92; Mo 0.96 1.35 -8.91; Ti -5.90 0.44 6.97; Mo 1.87 -1.23 -8.91; Mo -1.77 1.33 -8.93; Ti 5.83 -1.91 6.98; Mo -1.30 -1.04 9.25; Mo 1.42 -0.97 9.24; Mo 0.51 1.57 9.27; Mo -6.32 2.63 -6.68; Mo 6.42 -2.51 -6.68; Mo -2.20 1.54 9.23; Mo 0.05 -3.80 -8.91; Mo -3.59 -1.23 -8.93; Mo 3.70 1.34 -8.90; Mo 3.23 1.65 9.24; Mo -0.40 -3.60 9.28; Mo -2.68 -3.81 -8.93; Mo 2.79 -3.80 -8.91; Mo -4.50 1.35 -8.93; Mo -4.02 -0.98 9.21; Mo 4.61 -1.23 -8.91; Mo 2.33 -3.52 9.23; Mo 4.15 -0.89 9.26; Ti -6.86 3.12 6.97; Mo -3.11 -3.58 9.22; Mo -4.94 1.63 9.21; Mo -6.31 -1.22 -8.92; Mo 6.42 1.35 -8.92; Mo 5.06 -3.44 9.26; Mo -5.41 -3.80 -8.93; Mo 5.96 1.71 9.23; Mo 0.07 0.03 -11.13; Mo 5.52 -3.80 -8.91; Mo 2.79 0.06 -11.10; Mo 0.98 -2.54 -11.12; Mo -5.85 -3.48 9.21; Mo -6.77 -0.88 9.22; Mo -0.85 2.61 -11.14; Mo -2.67 0.04 -11.16; Mo 1.89 2.61 -11.10; Mo -1.76 -2.53 -11.15; Mo 3.69 -2.50 -11.10; Mo -3.58 2.62 -11.17; Mo -4.49 -2.52 -11.17; Mo 4.60 2.65 -11.12; Mo -5.40 0.06 -11.17; Mo 5.51 0.08 -11.14; Mo -6.31 2.64 -11.16; Mo 6.42 -2.50 -11.15"}, "run_times": ["relaxations with the learned potential PET-MAD, which propose the guest's sites, 4 runs (128 to 146 atoms): 62 to 259 s each on 16 vCPUs (AMD EPYC, Intel Xeon).", "r²SCAN relaxation, 13 runs (128 to 147 atoms): 151 to 798 s each on 8 vCPUs (AMD EPYC, Intel Xeon).", "r²SCAN single point, with a search for lower electronic states, in the DFT code, 4 runs (128 to 146 atoms): 35 to 57 s each on one H200.", "PBEsol stresses of the perfect crystal, for its lattice, in the DFT code (1 atoms): 5 s on 16 vCPUs (AMD EPYC).", "PBEsol single point, with a search for lower electronic states, in the DFT code, 2 runs (128 to 129 atoms): 269 to 284 s each on 16 vCPUs (AMD EPYC).", "RPBE stresses of the perfect crystal, for its lattice, in the DFT code (1 atoms): 4 s on 16 vCPUs (AMD EPYC).", "RPBE single point, with a search for lower electronic states, in the DFT code, 2 runs (128 to 129 atoms): 164 to 181 s each on 16 vCPUs (AMD EPYC).", "r²SCAN single point, with a search for lower electronic states, in the DFT code, 5 runs (146 to 147 atoms): 1,012 to 1,212 s each on 16 vCPUs (AMD EPYC).", "r²SCAN single point, with a search for lower electronic states, in the DFT code, 4 runs (147 atoms): 64 to 133 s each on one H100.", "r²SCAN single point, with a search for lower electronic states, in the DFT code, in which at least one calculation stopped for want of memory (147 atoms): 2,320 s on 16 vCPUs (Intel Xeon).", "PBEsol single point, with a search for lower electronic states, in the DFT code, 3 runs (147 atoms): 28 to 118 s each on one H100.", "PBEsol single point, with a search for lower electronic states, in the DFT code, 2 runs (146 atoms): 24 to 103 s each on one H200.", "RPBE single point, with a search for lower electronic states, in the DFT code, 3 runs (147 atoms): 32 to 42 s each on one H100.", "RPBE single point, with a search for lower electronic states, in the DFT code, 2 runs (146 atoms): 25 to 29 s each on one H200.", "r²SCAN relaxation (146 atoms): 39 s on one H200.", "r²SCAN relaxation (147 atoms): 3,242 s on 16 vCPUs (AMD EPYC 9755).", "r²SCAN relaxation, 5 runs (146 to 147 atoms): 38 to 56 s each on one H100.", "r²SCAN single point, with a search for lower electronic states, in the DFT code (147 atoms): 1,530 s on 32 vCPUs (Intel Xeon)."]}